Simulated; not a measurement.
{"material": "Al0.67Sc0.33N with Mg on 12.5% of the cation sites and compensating vacancies on 4.17% of the N sites, stress-free", "series": ["Wurtzites with 6 Mg on cation sites and 2 anion vacancies, in a cell of 48 formula units, stress-free: the host changes", "Al0.67Sc0.33N with 3n Mg on cation sites and n anion vacancies, in a cell of 48 formula units, stress-free: the number n changes", "Al0.67Sc0.33N with 6 X on cation sites and 2 anion vacancies, in a cell of 48 formula units, stress-free: the element X changes"], "method": "Plane-wave PAW DFT in our DFT code, with static nuclei, in a neutral periodic cell of 48 formula units, Al26Sc16Mg6N46. Structures were searched with the learned potential PET-MAD, which also proposed the steps, and relaxed on r²SCAN+rVV10's forces at the k-point (¼, ¼, ¼). Values in r²SCAN, PBEsol and LDA are each relaxed again in that functional, on its own lattice, and HSE06's are single points on the r²SCAN+rVV10 structures. Energies, gaps and charges are taken on four k-points that include Γ, after a search for lower electronic states, which also tries spin in the main method, and in the others if the gap is narrow. A gap is between the last filled and the first empty level there, a defect's included. The smooth cutoff is centred at 570 eV, or 510 eV in HSE06. The cell's size and c/a are free, and it keeps its hexagonal shape. The cations are in one fixed quasi-random arrangement. Coordinations are Hoppe's effective ones, with their weighted bond lengths. The dopants' and vacancies' sites aren't searched again in the reversed state, so it can differ in energy. Uniform reversal is a climbing elastic band on which the columns of atoms along c are held in step. The atoms are otherwise free. A barrier is its top over the starting state. That top wasn't tested for a second unstable direction, so a lower way may lie beside it. The polarisation is half the charge that a reversal moves along c, by Berry phases. Those phases, and the images' and the reversed state's energies, are at (¼, ¼, ¼). The steepest slope is the field along c at which the band's own path would run downhill throughout. Nothing is relaxed in a field, so it only estimates the intrinsic coercive field. Real films switch by nuclei and moving walls, at lower fields. The free path holds no atoms, and its barrier depends on the cell's size. It was searched with PET-MAD, on which its way between the saddles rests. The other methods have only the saddle that is highest in the main one.", "known_errors": ["The checks against measurements give mean differences, for r²SCAN+rVV10 unless another method is named. Our marks were set beforehand. A value's is in brackets, and changes between compositions or stresses have to be within 50% of their size, with 80% going the right way.", "The polarisation, against the remanent one of AlScN, AlBN, AlYN, AlGdN, GaScN and ZnMgO films: 7% off on 15 values (mark 10%); the changes are 37% off; 6 of 6 go the right way. This met our marks.", "The steepest slope of a uniform reversal's energy against its polarisation, in stress-free cells, against alloy films' coercive fields: 4.0 times as large on 9 values (mark 50%). This missed our marks. In clamped AlScN it's 6 times. Films switch by nuclei and moving walls.", "That slope's relative changes, against those of coercive fields: the changes are 39% off; 12 of 14 go the right way. This met our marks.", "Barriers have no measured values. Other dopants weren't checked, nor the effects of vacancies.", "VASP's r²SCAN+rVV10 differs by 1% on 6 barriers (of 228 meV per formula unit on average).", "In undoped crystals, on 24 barriers (of 409 meV per formula unit on average), the differences from the RPA are 3% for r²SCAN+rVV10, 4% for r²SCAN, 8% for PBEsol, 4% for LDA and 2% for HSE06.", "The free path is searched twice, the second time harder, and the lower sound one is kept. ", "Our DFT code warns that the Berry phases' mesh is coarse, but 2×2×4 k-points changed 7 polarisations by 0.2% at most.", "Another quasi-random arrangement of the dopants changed 12 uniform barriers by 4% on average, and 19 meV per formula unit at most."], "doubts": ["Some of these results are doubtful; see the notes after them."], "starting_state": {"r²SCAN+rVV10": {"a_A": 3.332, "c_A": 4.893, "c_over_a": 1.468, "mean_u": 0.4133, "least_and_most_buckling_of_a_column_A": [-0.04, 0.63], "volume_per_cation_site_A3": 23.53, "by_element": {"Al": {"coordination": 3.9, "bond_A": 1.901, "bader_charge_e": 2.49}, "Sc": {"coordination": 4.0, "bond_A": 2.094, "bader_charge_e": 1.87}, "Mg": {"coordination": 3.4, "bond_A": 2.051, "bader_charge_e": 1.68}, "N": {"coordination": 3.8, "bond_A": 1.962, "bader_charge_e": -2.28}}}, "gap_eV": {"r²SCAN+rVV10": 1.63, "HSE06": 2.31}}, "uniform_reversal": {"by the layered hexagonal structure": {"motion": "Each buckled layer flattens, and buckles the other way.", "barrier_meV_per_formula_unit": {"r²SCAN+rVV10": 23.2, "r²SCAN": 29.2, "HSE06": 24.0}, "polarisation_uC_per_cm2": {"r²SCAN+rVV10": 80.8, "r²SCAN": 83.6}, "steepest_slope_as_a_field_there_and_back_MV_per_cm": {"r²SCAN+rVV10": [7.3, 3.2], "r²SCAN": [8.4, 4.9]}, "reversed_state's_energy_meV_per_formula_unit": {"r²SCAN+rVV10": 13.7, "r²SCAN": 14.0}, "r²SCAN+rVV10": {"anions'_mean_travel_against_the_cations_A": 0.804, "effective_charge_of_an_anion_over_that_travel_e": -3.08, "images": {"charge_switched_uC_per_cm2": [0.0, 4.9, 11.1, 21.7, 36.9, 50.5, 68.8, 94.3, 113.6, 128.5, 139.7, 152.6, 161.5], "energy_meV_per_formula_unit": [0.0, 3.5, 10.3, 18.6, 22.9, 20.8, 13.9, 9.9, 14.7, 18.4, 19.7, 17.4, 13.7], "largest_force_left_eV_per_A": 0.08}}, "top": {"r²SCAN+rVV10": {"a_A": 3.422, "c_A": 4.51, "c_over_a": 1.318, "mean_u": 0.4528, "least_and_most_buckling_of_a_column_A": [-0.06, 0.31], "volume_per_cation_site_A3": 22.87, "by_element": {"Al": {"coordination": 3.9, "bond_A": 1.925, "bader_charge_e": 2.49}, "Sc": {"coordination": 4.4, "bond_A": 2.105, "bader_charge_e": 1.87}, "Mg": {"coordination": 3.6, "bond_A": 2.06, "bader_charge_e": 1.68}, "N": {"coordination": 4.0, "bond_A": 1.985, "bader_charge_e": -2.28}}}, "gap_eV": {"r²SCAN+rVV10": 0.83, "HSE06": 1.42}}}}, "lowest_free_path_found": {"search": "PET-MAD relaxed 10 paths, towards 1 reversed state. The one that was kept, by its r²SCAN+rVV10 top, began as the route by the layered hexagonal structure, taken as a moving front. It has 2 high summits in PET-MAD, of which r²SCAN+rVV10 refined 1.", "barrier_meV_per_formula_unit": {"r²SCAN+rVV10": 15.0, "r²SCAN": 16.2, "HSE06": 15.0}, "note": "Its columns are in step at its top, as at a saddle of uniform reversal, though a single atom can lead the motion there. That top is lower than the bands above found.", "r²SCAN+rVV10": {"barrier_eV_per_cell": 0.72, "columns_at_the_top": {"under a fifth of the way": 0, "on their way": 0, "over four fifths of the way": 24}}, "top": {"r²SCAN+rVV10": {"a_A": 3.37, "c_A": 4.753, "c_over_a": 1.41, "mean_u": 0.5673, "least_and_most_buckling_of_a_column_A": [-0.53, 0.09], "volume_per_cation_site_A3": 23.37, "by_element": {"Al": {"coordination": 3.9, "bond_A": 1.903, "bader_charge_e": 2.49}, "Sc": {"coordination": 4.1, "bond_A": 2.102, "bader_charge_e": 1.88}, "Mg": {"coordination": 3.3, "bond_A": 2.061, "bader_charge_e": 1.68}, "N": {"coordination": 3.8, "bond_A": 1.963, "bader_charge_e": -2.28}}}, "gap_eV": {"r²SCAN+rVV10": 1.09, "HSE06": 1.67}}}, "changes": {"from": "AlN with Sc on 33.3% of the cation sites, stress-free", "the barrier to uniform reversal by the layered hexagonal structure, in meV per formula unit": {"r²SCAN+rVV10": -58.6, "r²SCAN": -62.0, "HSE06": -56.3, "methods_agree_on_the_sign": "yes among these, but there is no value in PBEsol and LDA"}, "the barrier on the lowest free path found, in meV per formula unit": {"r²SCAN+rVV10": -45.0, "r²SCAN": -41.9, "HSE06": -41.9, "methods_agree_on_the_sign": "yes among these, but there is no value in PBEsol and LDA", "note": "The two paths differ in kind, as only one has its rows in step at its top."}, "the polarisation that reverses by the layered hexagonal structure, in μC/cm²": {"r²SCAN+rVV10": -29.7, "r²SCAN": -27.7, "methods_agree_on_the_sign": "yes among these, but there is no value in PBEsol and LDA"}}, "r²SCAN+rVV10_structure_at_the_top_by_the_layered_hexagonal_structure": {"cell_A": [[10.266, 0.0, 0.0], [0.0, 11.854, 0.0], [0.0, 0.0, 9.02]], "fractional_positions": {"Al": "0.0004 0.0080 0.9904; 0.1628 0.2439 0.0066; 0.9949 0.1566 0.2615; 0.9951 0.9986 0.4934; 0.9691 0.1465 0.7283; 0.1585 0.9227 0.2358; 0.9888 0.4945 0.4550; 0.9920 0.6956 0.7170; 0.1631 0.9234 0.7478; 0.3380 0.1644 0.2549; 0.5062 0.4076 0.2512; 0.5144 0.2458 0.4927; 0.3396 0.4949 0.9996; 0.5045 0.7521 0.9909; 0.5103 0.9194 0.2470; 0.5139 0.7510 0.4935; 0.5073 0.9137 0.7368; 0.8424 0.2421 0.9873; 0.6705 0.1580 0.2378; 0.6721 0.0026 0.4956; 0.8260 0.2432 0.4998; 0.6704 0.1586 0.7500; 0.8347 0.9217 0.2520; 0.6710 0.5034 0.4995; 0.6712 0.6728 0.7490; 0.8336 0.9193 0.7307", "Sc": "0.1684 0.4085 0.2542; 0.0005 0.4936 0.0051; 0.1605 0.7498 0.9851; 0.1641 0.7553 0.4870; 0.3335 0.0003 0.9898; 0.4998 0.2504 0.9897; 0.3369 0.9915 0.4805; 0.3435 0.1622 0.7210; 0.5077 0.4190 0.7347; 0.3399 0.6732 0.2330; 0.3416 0.5019 0.4840; 0.3422 0.6760 0.7374; 0.6725 0.9954 0.9841; 0.8216 0.4024 0.2380; 0.8394 0.7557 0.9812; 0.6679 0.6658 0.2294", "Mg": "0.1601 0.2429 0.4676; 0.1728 0.4369 0.7437; 0.9946 0.6741 0.2602; 0.8137 0.4015 0.7430; 0.6666 0.4997 0.9826; 0.8206 0.7534 0.4913", "N": "0.9967 0.0044 0.2134; 0.1623 0.2296 0.2193; 0.9890 0.1611 0.4848; 0.1480 0.4147 0.4810; 0.0014 0.9950 0.7103; 0.0092 0.1692 0.9365; 0.1745 0.4035 0.9573; 0.9965 0.5011 0.2362; 0.1626 0.7617 0.2174; 0.9964 0.6454 0.5113; 0.1520 0.9280 0.4540; 0.1603 0.7681 0.7173; 0.0019 0.6492 0.9167; 0.1547 0.9266 0.9688; 0.3397 0.0032 0.2254; 0.5001 0.2427 0.2255; 0.3417 0.1738 0.4782; 0.5172 0.4062 0.4707; 0.3356 0.9880 0.7156; 0.5179 0.2375 0.7133; 0.3168 0.1741 0.9522; 0.4908 0.4172 0.9646; 0.3439 0.4885 0.2240; 0.5027 0.7666 0.2095; 0.3463 0.6802 0.4696; 0.5195 0.9120 0.4675; 0.3392 0.5068 0.7084; 0.5179 0.7573 0.7134; 0.3420 0.6601 0.9750; 0.4991 0.9075 0.9554; 0.6694 0.9984 0.2185; 0.8390 0.2272 0.2126; 0.6692 0.1629 0.4581; 0.8335 0.4086 0.4774; 0.6676 0.0005 0.7142; 0.8244 0.2325 0.7121; 0.6802 0.1688 0.9695; 0.8418 0.3994 0.9660; 0.6565 0.4883 0.2174; 0.8375 0.7661 0.2142; 0.6569 0.6584 0.4621; 0.8337 0.9304 0.4704; 0.6724 0.5159 0.7139; 0.8264 0.7618 0.7190; 0.6620 0.6750 0.9674; 0.8505 0.9288 0.9518"}}, "notes_on_the_results": {"doubts": ["In PBEsol, the reversed state of the route by the layered hexagonal structure had 1 of its 24 columns turn back. It ended with a mean buckling of -0.01 Å the reversed way, 23 columns flat, and its atoms 0.14 Å rms sideways from their sites.", "In LDA, the reversed state of the route by the layered hexagonal structure had 1 of its 24 columns turn back. It ended with a mean buckling of -0.01 Å the reversed way, 23 columns flat, and its atoms 0.14 Å rms sideways from their sites.", "The free path reaches the same state as the route by the layered hexagonal structure over a lower top whose rows are also in step, so that band's barrier may be only an upper bound. The rest of the free path needn't be uniform, though.", "In PBEsol and LDA no saddle was found near the free path's top, so it has no value there."]}, "run_times": ["one route's r²SCAN+rVV10 relaxations and elastic bands in our DFT code, with starts and steps from PET-MAD (94 atoms): 1,975 s on 8 vCPUs (Intel Xeon).", "a search for paths with PET-MAD, and its r²SCAN+rVV10 saddles in our DFT code, 2 runs (94 atoms): 3,121 to 5,230 s each on 16 vCPUs (Intel Xeon).", "r²SCAN+rVV10 single points in our DFT code, with a search for lower electronic states and Bader charges (94 atoms): 3,855 s on 8 vCPUs (Intel Xeon).", "the phases, bands and saddle relaxed again in r²SCAN, in our DFT code, with steps from PET-MAD (94 atoms): 1,756 s on 8 vCPUs (Intel Xeon).", "r²SCAN single points in our DFT code, with a search for lower electronic states (94 atoms): 408 s on 8 vCPUs (AMD EPYC).", "the phases, bands and saddle relaxed again in PBEsol, in our DFT code, with steps from PET-MAD (94 atoms): 379 s on 8 vCPUs (AMD EPYC).", "PBEsol single points in our DFT code, with a search for lower electronic states (94 atoms): 443 s on 8 vCPUs (Intel Xeon).", "the phases, bands and saddle relaxed again in LDA, in our DFT code, with steps from PET-MAD (94 atoms): 476 s on 8 vCPUs (Intel Xeon).", "LDA single points in our DFT code, with a search for lower electronic states (94 atoms): 338 s on 8 vCPUs (Intel Xeon).", "HSE06 single points in our DFT code, with a search for lower electronic states (94 atoms): 5,139 s on 16 vCPUs (Intel Xeon).", "r²SCAN+rVV10 single points in our DFT code, with a search for lower electronic states and Berry phases (94 atoms): 967 s on 8 vCPUs (Intel Xeon).", "r²SCAN single points in our DFT code, with a search for lower electronic states and Berry phases (94 atoms): 1,034 s on 8 vCPUs (Intel Xeon)."]}